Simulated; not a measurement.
{"film": "amorphous La₂O₃", "guest": "Rh", "charge": "0", "method": "Plane-wave PAW DFT in our DFT code, at Γ, in fixed periodic cells with one added atom of the guest. Many starts were proposed by a learned potential, and r²SCAN found every structure here, with a cutoff of 330 eV, coarse grids and a held total spin. Energies are single points at those structures, with a free spin and the program's search for lower electronic states, in r²SCAN, r²SCAN+rVV10 and PBEsol at 570 eV, and in HSE06 and DD-PBE0 at 510 eV. (The cutoffs are smooth, and the program's warnings quote their upper ends, 10% higher.) Another method may prefer another site, spin or path than r²SCAN's. DD-PBE0 is PBE0 with 1/ε∞ of exact exchange, here 0.24. A full shell with a wide gap was tested for a magnetic state only in r²SCAN. There is no spin–orbit coupling, and no thermal or zero-point term. A cell's highest filled and lowest empty Kohn–Sham levels are given where they lie at the guest, shifted for its images, which can put them outside the gap.", "cells": "The film is modelled by 6 periodic cells, with no surface, which were chosen from 9 for a low energy and a wide gap. First the learned potential PET-MAD-S 1.6 quenched them from the melt at a median rate of about 400 K/ps, with springs to keep hot anions from pairing. r²SCAN, in an earlier build of our DFT code, then aged each by keeping whichever of over 100 local disturbances lowered it, and r²SCAN+rVV10 relaxed it to zero stress. This record uses 2 of them. Cell 2 is left out, as its film partly crystallised during the searches.", "check_against_measurements": "This film and charge haven't been checked. In the method's main check, which it missed, singly charged ions' barriers in SiO₂ and As₂Se₃ were about a quarter too low. Six looser comparisons were from 56% too low to 31% too high, and four disputed or doubtful measurements were missed by factors of 2 to 9.", "known_errors": "Cells' barriers scatter by a median 21% of their mean. A missed chain leaves a barrier too high, and a missed site too low. Searched twice as hard from another seed, 11 barriers under 2.8 eV moved by a mean of 7% (37% at worst). Higher ones are usually too high: 11 moved by a mean of 12% (39% at worst), mostly downwards. The RPA, at r²SCAN's structures, differed from 113 full shells' barriers by a mean of 4%, and VASP's r²SCAN from 14 barriers by 1%. In cells four times as large, 9 barriers at charge +1 moved by a mean of 1.4%, and 3 other saddles weren't found again. Real films have rarer and deeper traps, and other defects, than a few small cells do.", "film_alone": {"atoms_in_a_cell": {"La": 42, "O": 63}, "density_g_per_cm3": 6.2, "r²SCAN_permittivity_at_Γ_as_a_median_of_three_cells": {"static": 26.45, "optical": 4.24}, "gap_at_Γ_eV": {"r²SCAN": 3.77, "r²SCAN+rVV10": 3.68, "PBEsol": 3.3, "HSE06": 4.79, "DD-PBE0": 5.44}}, "definitions": "A cell's barrier is the highest top on the lowest chain of hops found that takes the guest from its lowest site to a site at least 10 Å away, and counts from the lowest site. The search, in r²SCAN, pulled the guest from the low sites in many directions, ran elastic bands between some of them, converged the saddles that mattered, and relaxed to both sides of each. The other methods were run only at the first site and r²SCAN's one or two highest tops, so they can miss their own highest. It's that atom's own barrier, with no field and no other defect. The charge is the whole cell's, and the barrier has no correction for its images. The film's strain energy is that of its atoms as they stand, with the guest taken away, over the untouched film. Its lasting change compares the last site with the first, each emptied and relaxed. Two of the film's atoms count as bonded up to 0.33 Å over their covalent radii's sum, unless both are Si, Ge, B or P and they share two or more N, O or C neighbours. A bond is listed as broken or made only if their distance also changes by over 0.5 Å, and a metal's contacts with metals, Si or Ge aren't listed.", "this_charge's_mean_energy_over_the_stablest_at_mid-gap_eV": {"r²SCAN": 0.59, "HSE06": 0.76}, "mean_barrier_eV": {"r²SCAN": 2.17, "r²SCAN+rVV10": 2.21, "PBEsol": 1.89, "HSE06": 2.09, "DD-PBE0": 2.12}, "methods_spread_percent_of_r²SCAN's": 15, "methods_agree_on_the_cells'_order": true, "rates": {"about": "log₁₀ of the rate a second of such a move, from each method's mean barrier, with an assumed prefactor of 10¹³ a second, no field, and the film and the charge unchanged. An error of 0.2 eV is 1.5 powers of ten at 400 °C.", "100 °C": {"r²SCAN": -16.3, "r²SCAN+rVV10": -16.8, "PBEsol": -12.5, "HSE06": -15.2, "DD-PBE0": -15.6, "r²SCAN's_slowest_and_fastest_cells": [-22.7, -10.0]}, "400 °C": {"r²SCAN": -3.2, "r²SCAN+rVV10": -3.5, "PBEsol": -1.2, "HSE06": -2.6, "DD-PBE0": -2.9, "r²SCAN's_slowest_and_fastest_cells": [-6.8, 0.2]}}, "by_cell": {"cell 1": {"search": "12 paths that a learned potential proposed, 109 pulls and 9 bands met 104 sites and 39 converged saddles, in 9,934 force calls, of which the last 4,145 gained little or nothing.", "barrier_eV": {"r²SCAN": 2.65, "r²SCAN+rVV10": 2.66, "PBEsol": 2.39, "HSE06": 2.68, "DD-PBE0": 2.7}, "r²SCAN": {"lowest_site": {"film's_bonds_changed": "none", "neighbours_Å": "O 1.94, O 1.99, La 3.05, La 3.58, La 3.79", "guest's_Bader_charge_e": -0.11, "cell's_moment_μB": 1.0, "guest's_Hirshfeld_moment_μB": 0.8, "highest_filled_level": {"over_the_film's_valence_edge_eV": 1.72, "share_on_the_guest": 0.67}, "lowest_empty_level": {"over_the_film's_valence_edge_eV": 2.51, "share_on_the_guest": 0.69}, "film's_strain_energy_eV": 0.45, "atoms_within_3.6_Å_of_the_guest_xyz": "O 1.77 -0.74 0.32; O -1.77 0.89 0.18; La -1.81 -2.31 0.85; La 2.39 0.80 2.18; La -1.94 1.25 2.45; La -1.14 3.15 -0.71; O -1.46 -1.08 -2.91; La -3.14 0.12 -1.62; O 0.26 0.64 3.50; La 0.13 0.78 -3.50; La 3.27 -0.26 -1.48"}, "highest_top": {"distance_from_the_lowest_site_Å": 4.5, "film's_bonds_changed_since_then": {"broken": {"La–O": 4}, "made": {"La–O": 3}}, "neighbours_Å": "O 1.98, O 2.05, La 2.74, La 2.78", "guest's_Bader_charge_e": -0.04, "cell's_moment_μB": 1.0, "guest's_Hirshfeld_moment_μB": 0.73, "highest_filled_level": {"over_the_film's_valence_edge_eV": 1.06, "share_on_the_guest": 0.62}, "lowest_empty_level": {"over_the_film's_valence_edge_eV": 2.4, "share_on_the_guest": 0.63}, "film's_strain_energy_eV": 2.18, "atoms_within_3.6_Å_of_the_guest_xyz": "O -0.42 0.79 -1.77; O -0.58 -1.23 1.54; La -2.72 0.13 -0.32; La 1.46 -2.19 0.89; O 2.09 0.07 1.99; La 1.80 0.10 -2.38; La -0.06 2.96 -0.85; La 0.24 0.95 3.07; O -2.10 -1.88 -1.84; O -0.28 2.93 1.69; O -2.88 0.73 1.95"}, "hops": [{"top_eV": 2.27, "neighbours_at_the_top_Å": "O 2.04, O 2.10, La 2.64, La 2.73", "next_site_eV": 0.7, "neighbours_there_Å": "O 2.14, O 2.16, O 2.58, La 2.84, La 3.10, La 3.11", "guest_moves_Å": 5.2, "film's_largest_move_Å": 0.2, "lesser_sites_passed": 2}, {"top_eV": 2.4, "neighbours_at_the_top_Å": "O 2.00, O 2.14, La 2.62, La 2.66", "next_site_eV": 0.86, "neighbours_there_Å": "O 2.14, O 2.18, O 2.35, O 2.68, La 2.84, La 2.86", "guest_moves_Å": 7.5, "film's_largest_move_Å": 0.4, "lesser_sites_passed": 6}, {"top_eV": 2.62, "neighbours_at_the_top_Å": "O 2.12, O 2.22, La 2.43, O 2.46, La 2.69", "next_site_eV": 1.2, "neighbours_there_Å": "O 2.09, O 2.10, O 2.35, La 2.81, La 2.86", "guest_moves_Å": 4.9, "film's_largest_move_Å": 0.7, "lesser_sites_passed": 5}, {"top_eV": 2.65, "neighbours_at_the_top_Å": "O 1.98, O 2.05, La 2.74, La 2.78", "next_site_eV": 0.85, "neighbours_there_Å": "O 2.17, O 2.18, O 2.37, La 2.88, La 2.93", "guest_moves_Å": 3.9, "film's_largest_move_Å": 0.5, "lesser_sites_passed": 8}, {"top_eV": 2.11, "neighbours_at_the_top_Å": "O 2.02, O 2.16, La 2.88, La 2.97, La 3.42", "next_site_eV": 0.56, "neighbours_there_Å": "O 1.99, O 2.06, La 2.78, La 3.13", "guest_moves_Å": 7.0, "film's_largest_move_Å": 0.9, "lesser_sites_passed": 6}, {"top_eV": 2.37, "top_is": "the highest point of a pull or a band, as no saddle converged", "neighbours_at_the_top_Å": "O 2.16, O 2.37, O 2.45, La 2.56, La 2.74, La 2.93, La 2.95", "next_site_eV": 2.04, "neighbours_there_Å": "O 2.01, O 2.15, O 2.32, La 2.73, La 2.75, La 2.94", "guest_moves_Å": 3.6, "film's_largest_move_Å": 1.2, "lesser_sites_passed": 3}], "film's_bonds_changed_at_the_end": {"broken": {"La–O": 5}, "made": {"La–O": 3}}, "lasting_change_in_the_film_eV": 0.0}}, "cell 3": {"search": "3 paths that a learned potential proposed, 144 pulls and 12 bands met 100 sites and 12 converged saddles, in 7,971 force calls, of which the last 4,208 gained little or nothing.", "barrier_eV": {"r²SCAN": 1.7, "r²SCAN+rVV10": 1.75, "PBEsol": 1.39, "HSE06": 1.5, "DD-PBE0": 1.54}, "r²SCAN": {"lowest_site": {"film's_bonds_changed": {"made": {"La–O": 1}}, "neighbours_Å": "O 2.12, O 2.21, O 2.34, La 2.83, La 3.08", "guest's_Bader_charge_e": 0.0, "cell's_moment_μB": 1.0, "guest's_Hirshfeld_moment_μB": 0.77, "highest_filled_level": {"over_the_film's_valence_edge_eV": 1.62, "share_on_the_guest": 0.71}, "lowest_empty_level": {"over_the_film's_valence_edge_eV": 3.3, "share_on_the_guest": 0.57}, "film's_strain_energy_eV": 0.77, "atoms_within_3.6_Å_of_the_guest_xyz": "O -0.35 -0.85 1.91; O -0.03 1.56 -1.57; O -2.14 -0.66 -0.68; La -2.09 1.88 0.29; La 1.36 -2.53 -1.12; O 2.32 1.93 1.60; O 0.15 -1.71 -3.00; La -1.89 -2.87 0.39; O 2.95 -1.65 0.82; La 0.64 1.26 3.19; La 1.48 0.37 -3.20; O -0.58 3.11 1.62; La 1.26 3.37 0.10"}, "highest_top": {"distance_from_the_lowest_site_Å": 3.8, "film's_bonds_changed_since_then": {"broken": {"La–O": 3}, "made": {"La–O": 1}}, "neighbours_Å": "O 1.97, O 2.12, La 2.58, La 2.79", "guest's_Bader_charge_e": 0.07, "cell's_moment_μB": 1.0, "guest's_Hirshfeld_moment_μB": 0.81, "highest_filled_level": {"over_the_film's_valence_edge_eV": 1.1, "share_on_the_guest": 0.63}, "lowest_empty_level": {"over_the_film's_valence_edge_eV": 2.52, "share_on_the_guest": 0.7}, "film's_strain_energy_eV": 1.61, "atoms_within_3.6_Å_of_the_guest_xyz": "O 0.17 -0.72 -1.83; O -0.89 0.18 1.91; La 0.74 -1.71 1.79; La -2.06 1.81 0.53; O 1.99 0.57 1.97; O 1.89 -2.54 -0.12; La 0.59 1.31 -2.88; O -1.34 2.30 -1.95"}, "hops": [{"top_eV": 1.7, "neighbours_at_the_top_Å": "O 1.98, O 2.14, La 2.62, La 2.77", "next_site_eV": 1.45, "neighbours_there_Å": "O 1.94, O 2.05, La 2.65, La 2.83, La 3.92", "guest_moves_Å": 2.8, "film's_largest_move_Å": 1.0, "lesser_sites_passed": 3}, {"top_eV": 1.7, "neighbours_at_the_top_Å": "O 1.97, O 2.12, La 2.58, La 2.79", "next_site_eV": 1.29, "neighbours_there_Å": "O 2.15, O 2.17, O 2.30, La 2.66, La 2.91, La 3.33", "guest_moves_Å": 2.4, "film's_largest_move_Å": 1.1}, {"top_eV": 1.52, "neighbours_at_the_top_Å": "O 2.10, O 2.14, La 2.80, La 2.81, La 3.21", "next_site_eV": 0.57, "neighbours_there_Å": "O 2.17, O 2.22, O 2.38, La 2.85, La 3.25", "guest_moves_Å": 1.9, "film's_largest_move_Å": 0.6}, {"top_eV": 1.45, "neighbours_at_the_top_Å": "O 2.23, O 2.27, La 2.69, La 2.96", "next_site_eV": 0.05, "neighbours_there_Å": "O 2.14, O 2.17, O 2.30, La 2.94, La 2.99", "guest_moves_Å": 2.8, "film's_largest_move_Å": 1.0, "lesser_sites_passed": 2}, {"top_eV": 0.97, "neighbours_at_the_top_Å": "O 2.06, O 2.08, La 2.70, La 2.97, La 3.48", "next_site_eV": 0.76, "neighbours_there_Å": "O 2.12, O 2.29, O 2.36, La 2.70, La 2.80, La 2.95", "guest_moves_Å": 1.7, "film's_largest_move_Å": 0.7}, {"top_eV": 0.92, "top_is": "a site with next to no barrier beside it", "neighbours_at_the_top_Å": "O 2.15, O 2.24, O 2.50, La 2.69, La 2.89, La 2.89", "next_site_eV": 0.92, "neighbours_there_Å": "O 2.15, O 2.24, O 2.50, La 2.69, La 2.89, La 2.89", "guest_moves_Å": 0.6, "film's_largest_move_Å": 1.0, "lesser_sites_passed": 1}], "film's_bonds_changed_at_the_end": {"broken": {"La–O": 1}, "made": {"La–O": 1}}, "lasting_change_in_the_film_eV": 0.0}}}, "run_times": ["further relaxations at one charge, in r²SCAN at the searches' cutoff, in our DFT code, 2 runs (106 atoms): 3,614 to 5,969 s each on 16 vCPUs (AMD EPYC, AMD EPYC 9755).", "a stretch of the search for hops, in r²SCAN at the searches' cutoff, in our DFT code, 5 runs (106 atoms): 6 to 9,021 s each on 16 vCPUs (AMD EPYC, Intel Xeon).", "searches for saddles and their ends with a learned potential, and not DFT, 4 runs (106 atoms): 373 to 545 s each on one shared H100.", "saddles from proposed paths, in r²SCAN at the searches' cutoff, in our DFT code, 2 runs (106 atoms): 7,737 to 18,895 s each on 16 vCPUs (Intel Xeon).", "a stretch of the search for hops, in r²SCAN at the searches' cutoff, in our DFT code, 2 runs (106 atoms): 1,074 to 1,144 s each on one H100.", "bands that could complete a lower chain, in r²SCAN at the searches' cutoff, in our DFT code, 2 runs (106 atoms): 127 to 128 s each on one H100.", "relaxations of the film with the guest taken out, in r²SCAN at the searches' cutoff, in our DFT code, 3 runs (105 atoms): 336 to 1,173 s each on 4 vCPUs (AMD EPYC 9755, Intel Xeon).", "single points in r²SCAN, with the search for lower states, in our DFT code, 7 runs (105 to 106 atoms): 96 to 2,392 s each on 8 vCPUs (AMD EPYC, AMD EPYC 9755, Intel Xeon).", "single points in r²SCAN, then r²SCAN+rVV10, then PBEsol, with the search for lower states, in our DFT code, 6 runs (106 atoms): 325 to 1,127 s each on 8 vCPUs (AMD EPYC, AMD EPYC 9755, Intel Xeon).", "single points in HSE06, then DD-PBE0, with the search for lower states, in our DFT code, 6 runs (106 atoms): 33 to 54 s each on one H100."]}